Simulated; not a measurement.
{"formula": "SrIr2Ga2", "space_group": "Fddd", "property": "Mössbauer parameters", "of": {"nucleus": "193Ir"}, "method": {"name": "r²SCAN", "program": "dft", "known_error": "These runs use's own PAW data, which differ from the ground state's."}, "notes": ["Spin–orbit coupling is left out, which can move the gradients at and beside Ir. In our tests it moved some heavy elements' by next to nothing, and Bi's in Bi₂Se₃ by over half."], "caution": "The crystal's structure or ground state is in some doubt; see the notes after the results.", "values": {"sites": {"Ir": {"isomer_shift_mm_per_s": -0.03, "quadrupole_splitting_mm_per_s": 4.94, "Vzz_1e21_V_per_m2": 32.0, "asymmetry": 0.08, "Vzz_axis": "at 67° to its shortest bond (to Ga)"}}}, "structure": {"origin_choice": 2, "cell": {"a": 5.797, "b": 10.445, "c": 13.5}, "sites": [["Sr", "8a", 0.125, 0.125, 0.125], ["Ir", "16g", 0.125, 0.125, 0.5082], ["Ga", "16f", 0.125, 0.4428, 0.125]], "relaxed_in": "r²SCAN", "starting_structure": "a guess, made by putting other elements into another crystal's structure, and relaxing or resizing it with learned potentials"}, "ground_state": {"method": "r²SCAN", "program": "dft", "energy_above_hull_meV_per_atom": 0, "magnetic_order": "none"}, "notes_on_the_results": {"notes": ["The parameters are for atoms at rest. Velocities are for the γ ray of 73 keV. The splitting has the sign of eQVzz, for the ground level's tabulated quadrupole moment Q of +751 mb (Stone, IAEA, INDC(NDS)-0833, 2021).", "By Löwdin's projections in the DFT code, Ir's d orbitals hold 8.18 electrons, and dxy + dx²−y² − (dxz + dyz)/2 − dz² is −0.25, with z along the axis of Vzz. These counts move charge from anions to cations, so they compare only between sites with like neighbours, and to about 0.03 electron. A positive imbalance makes Vzz more positive, but uneven p orbitals, which aren't counted, often outweigh it.", "The isomer shift is against Ir metal, from the density at the nucleus by a straight line that is fitted to the measured shifts of 7 sites. So few sites make the known error itself unsure, and five of them are complex ions, which we calculated in salts of our own choice.", "The remaining notes are on the crystal's structure and ground state.", "The ground state's bands, in r²SCAN, touch or overlap only slightly, and that functional can close a real gap."]}, "run_times": {"this_property": ["r²SCAN single point with electric field gradients (10 atoms, 2,048 k-points): 2.1 min on 4 vCPUs (Intel Xeon).", "r²SCAN single point with electric field gradients on a coarser k-mesh as a check (10 atoms, 900 k-points): 69 s on 4 vCPUs (Intel Xeon).", "r²SCAN single point (10 atoms, 480 k-points): 37 s on 4 vCPUs (AMD EPYC).", "Together these used 16 vCPU-minutes."]}}